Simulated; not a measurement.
{"formula": "RhPt3Al", "space_group": "Cmcm", "property": "optical response and colour of a metal", "method": {"name": "r²SCAN", "program": "dft", "known_error": "In our tests on 21 metals, its reflectance near 633 nm missed the measured one by 4 percentage points in the median, but by 19 to 28 in copper, TiN and AuAl₂, and in an earlier test by 38 in VN."}, "notes": ["The spectrum is that of independent particles, without local fields or spin–orbit coupling. The free electrons' damping isn't calculated, but taken as 0.1 eV. The transitions between bands are smeared by 0.1 eV, and their lifetimes, which would smooth peaks and dips, are left out.", "A reflectance is a flat surface's at normal incidence, and the colour is that of its mirror reflection in daylight. They and ε are means over polarisations. The film is free-standing and has that mean ε, and the sunlight is AM1.5G. The sphere is far smaller than the wavelength, and a value for a range is a mean over photon energy.", "The lowest plasmon is taken as the first energy at which ε₁ rises through zero with an ε₂ under 2, or under 5 if that zero is sharp."], "structure": {"cell": {"a": 3.916, "b": 19.368, "c": 3.847}, "sites": [["Rh", "4c", 0, 0.1519, 0.25], ["Pt", "4c", 0, 0.5562, 0.25], ["Pt", "4c", 0, 0.7472, 0.25], ["Pt", "4c", 0, 0.9482, 0.25], ["Al", "4c", 0, 0.3523, 0.25]], "relaxed_in": "r²SCAN", "starting_structure": "a calculated one from the Alexandria database"}, "values": {"unscreened_plasma_energy_of_free_electrons_eV": 4.05, "least_unscreened_plasma_energy_over_polarisations_eV": 2.28, "polarisation_of_plasmon_and_onset": "along a", "lowest_plasmon_eV": null, "interband_onset_eV": null, "reflectance_percent": {"450 nm": 62, "550 nm": 65, "633 nm": 66, "650 nm": 65}, "permittivity_at_633_nm": {"ε1": -8.4, "ε2": 31}, "interband_ε2": {"0.5 eV": 87, "0.75 eV": 69, "1 eV": 56, "1.25 eV": 49, "1.5 eV": 41, "2 eV": 30, "3 eV": 16, "5 eV": 5.2}, "plasmonic_quality_−ε1/ε2_at_633_nm": 0.27, "colour_CIELAB": {"L*": 85, "a*": -1, "b*": 3, "C*": 3}, "sunlight_absorbed_by_an_opaque_piece_percent": 33, "daylight_through_a_10_nm_film_percent": 15, "width_of_hyperbolic_range_eV": 0.0, "absorption_of_a_small_sphere_in_water_um2_per_um3": {"400 to 700 nm": 12, "700 to 1350 nm": 3.2}, "mean_interband_ε2_from_800_to_2500_nm": 59}, "ground_state": {"method": "r²SCAN", "program": "dft", "energy_above_hull_meV_per_atom": 61, "magnetic_order": "none"}, "notes_on_the_results": {"notes": ["The free electrons' plasma energy is 4.05 eV (4.7 along a, 2.3 along b and 4.7 along c). The plasmon is given for light polarised along a, where the crystal conducts best. That polarisation's ε₁ first rises through zero at 5.97 eV, but with an ε₂ of 4.7 that is too damped to count as a plasmon. With such a loss a zero counts only if its width is under a fifth of its energy, and this one's width is 2.77 eV. That polarisation has no plasmon up to 24 eV.", "For light polarised along a, the ε₂ of the transitions between bands is already over 1 at 0.3 eV, the lowest energy that is looked at, so no onset is given.", "At 633 nm, depending on the polarisation, it reflects 67% along a, 63% along b and 67% along c, a contrast of 5 points by the unrounded values.", "The absorption of a small sphere of it in water has no strong, clear peak between 0.5 and 5 eV, but rises to 95 μm² per μm³ by 5 eV. The sphere's plasmon needs ε₁ near −3.5 and a small ε₂.", "From 0.3 eV, the lowest energy that is looked at, to 1.27 eV, ε₁ is negative for one polarisation and positive for another, and that is the widest of several such stretches. But to count as hyperbolic it has to be larger in size than ε₂ in both, and no such range is 0.05 eV wide. Within that stretch it comes nearest at 0.52 eV, where ε is −79 + 94i along a, 16 + 100i along b and −52 + 95i along c."]}, "run_times": {"this_property": ["r²SCAN single point with independent-particle optics (10 atoms, 480 k-points, 162 bands, k·p interpolation between the k-points): 3.5 min on 4 vCPUs (AMD EPYC)."]}}